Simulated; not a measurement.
{"formula": "Sc2AsTe", "space_group": "R3m", "property": "electric field gradients and quadrupole couplings", "method": {"name": "r²SCAN", "program": "dft", "known_error": "In our tests on 74 crystals, 83 quadrupole couplings of various elements lay typically 10% from the measured ones, and within 25% four times in five, though small ones can be far off."}, "notes": ["The gradients are for atoms at rest. Vzz is the tensor's principal value of largest size. A coupling is the size of eQVzz/h, for the isotope's tabulated quadrupole moment Q (Stone, IAEA, INDC(NDS)-0833, 2021). A site's number counts its element's sites in the structure's order.", "Spin–orbit coupling is left out, which can move the gradients at and beside Te. In our tests it moved some heavy elements' by next to nothing, and Bi's in Bi₂Se₃ by over half."], "caution": "Some of these results are doubtful; see the notes after them.", "structure": {"cell": {"a": 3.932, "c": 20.615}, "sites": [["Sc", "3a", 0, 0, 0], ["Sc", "3a", 0, 0, 0.1909], ["As", "3a", 0, 0, 0.5928], ["Te", "3a", 0, 0, 0.763]], "relaxed_in": "r²SCAN", "starting_structure": "a calculated one from the Alexandria database"}, "values": {"sites": {"Sc1": {"Vzz_1e21_V_per_m2": -0.67, "asymmetry": 0.0, "isotope": "45Sc", "quadrupole_coupling_size_MHz": 3.54, "highest_NQR_line_MHz": 0.759}, "Sc2": {"Vzz_1e21_V_per_m2": 0.21, "asymmetry": 0.0, "isotope": "45Sc", "quadrupole_coupling_size_MHz": 1.13, "highest_NQR_line_MHz": 0.242}, "As": {"Vzz_1e21_V_per_m2": 0.86, "asymmetry": 0.0, "Vzz_axis": "along c", "isotope": "75As", "quadrupole_coupling_size_MHz": 6.49, "highest_NQR_line_MHz": 3.25}, "Te": {"Vzz_1e21_V_per_m2": 4.55, "asymmetry": 0.0}}}, "ground_state": {"method": "r²SCAN", "program": "dft", "energy_above_hull_meV_per_atom": 82, "magnetic_order": "none"}, "notes_on_the_results": {"notes": ["By Löwdin's projections, As's p orbital along the axis of Vzz holds 1.38 electrons, and the two across it 1.39 each on average. These counts move charge from anions to cations, so they compare only between sites with like neighbours, and to about 0.03 electron. In our tests an imbalance of under 0.2 electron followed the gradient poorly.", "At Sc1, Sc2 and Te, a coarser mesh of k-points may change the gradient by up to a quarter, or by 0.04 × 10²¹ V/m² where it is small.", "The remaining notes are on the crystal's structure and ground state.", "The crystal lies 82 meV per atom above another structure of this formula, one built by analogy with a form of Sc₂AsSe, in space group P6_3/mmc."]}, "run_times": {"this_property": ["r²SCAN single point with electric field gradients (4 atoms, 10,976 k-points): 26 s on 16 vCPUs (AMD EPYC).", "r²SCAN single point with electric field gradients (4 atoms, 4,624 k-points): 45 s on 4 vCPUs (AMD EPYC).", "r²SCAN single point (4 atoms, 2,704 k-points): 45 s on 4 vCPUs (AMD EPYC).", "Together these used 13 vCPU-minutes."]}}